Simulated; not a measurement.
{"material": "amorphous SiO₂/largely crystalline HfO₂ with an oxide layer of 75% Al and 25% Po", "family": "dipole layers between amorphous silica and largely crystalline hafnia", "design": {"dopant": "Po", "codopant": "Al", "share": 75}, "added_cations_1e14_per_cm2": {"Al": 5.44, "Po": 1.81}, "method": "Learned potentials made this structure. NEP89 quenched the two films, and PET-MAD relaxed them, and then, with every mass set to 25 u, melted the middle of the stack at 5000 K, held it at 3200 K for 4.5 ps, cooled it to 1400 K in 9 ps and then to 100 K, and relaxed it. r²SCAN at 500 eV (PAW, Γ point, dipole correction) then relaxed it for up to 12 steps, towards 0.12 eV/Å. Atoms tagged 0 stayed where the potentials put them, and those tagged 2 moved as one body. The undoped stacks' and crystalline oxides' values were calculated beforehand in the DFT code, with the same PAW files. A threshold shift is the vacuum step of a blank, which is the same stack with a layer of HfO₂, less this stack's.", "check_against_measurements": "This method missed its check: for six elements, differences between mean shifts were 0.32 V off, where 0.25 was allowed and predicting no change gives 0.44. That supports a large change's direction, and not its size. The other quantities are unchecked. Measured with Al alone, in other stacks: +40 mV for each 10¹⁴/cm² (Suarez-Segovia et al., IEEE Electron Device Letters), and +0.12 V for 0.56 nm of its oxide (Zheng et al., IEEE Transactions on Electron Devices, 2022). No measured shift was compared for Po.", "limits": "There is no silicon channel, gate metal or fixed charge, and the layer was put at the interface by hand. The potentials have no explicit long-range electrostatics. PET-MAD's energies favour large dipoles more than r²SCAN's do, so it probably exaggerates differences between layers. The slab's free faces can set its gap. The melt's height is fixed by an assumed volume for each oxide, which the added thickness mostly repeats.", "note": "This is one small glass. Its step scatters from glass to glass by 0.6 to 1.2 V, depending on the layer, so only the mean of many is a prediction. A state's shares are as the DFT code divides it among the atoms, and another division would give other shares.", "zero_of_the_shifts": "The blank only adds HfO₂ to HfO₂, which should shift nothing, yet its vacuum step lies 0.26 ± 0.05 V from that of the stack with no layer, for an unknown cause. So the zero of these shifts is unsure by about that much, and those from the blank were mostly more negative than the measured ones.", "threshold_shift_of_all_cells_V": {"mean": -0.368, "standard_error": 0.079, "cells": 126, "mean_from_the_stack_with_no_layer": -0.106}, "r2SCAN": {"vacuum_step_hafnia_less_silica_eV": -1.519, "slab_gap_eV": 3.577, "highest_filled_state_shares": {"O": 0.95, "Si": 0.01, "Hf": 0.01, "Al": 0.02, "Po": 0.0}, "lowest_empty_state_shares": {"O": 0.46, "Si": 0.02, "Hf": 0.04, "Al": 0.0, "Po": 0.48}, "threshold_shift_V": 0.52, "largest_force_left_eV_per_angstrom": 0.098, "dopants": {"Al": {"effective_coordination_number": 4.21, "oxygen_bond_angstrom": 1.801, "share_of_its_oxygens_on_Si": 0.32, "share_of_its_oxygens_on_Hf": 0.64}, "Po": {"effective_coordination_number": 4.01, "oxygen_bond_angstrom": 2.099, "share_of_its_oxygens_on_Si": 0.4, "share_of_its_oxygens_on_Hf": 0.6}}, "Si_O_Si_bridges": 43, "oxygens_on_one_Si": 11, "O_O_bonds": 0}, "structure_from_the_learned_potentials": {"cell_angstrom": [10.5, 10.5, 29.0], "elements": "O O Si Si Si Si O Si O O O Si O O O O O O O O Si Si Si Si O O O O O O O Si O O O O O O Si O Si O O O Si Si Si Si O O Si Si Si O O O Si O O O O O O Si Si Si O O O O O O Hf O O O Hf O Hf O O Hf Hf O Hf O O O O Hf O Hf Hf O O O O O O O O O O O O O O O O Hf O O Hf Hf O Hf O O O O Hf Hf Hf O Hf Hf Hf Hf O O O O O O Hf O O O O Hf Hf O O Hf O Al O Al O O O O O Al O O Po O Al O O Po Al Al O", "tags": "010000111110011101010010010000100010011011011011111011111011000100110000112111222221222122211122112221212111111212222112121212211211222112112121111111111111111111111", "positions_angstrom": [[1.488, 1.186, 7.025], [3.792, 1.214, 10.27], [5.208, 3.607, 6.369], [2.001, 6.512, 8.59], [0.108, 1.765, 7.72], [2.524, 10.424, 6.799], [10.318, 3.555, 11.427], [7.743, 1.167, 11.695], [3.462, 1.924, 13.279], [2.961, 10.282, 12.042], [7.268, 2.616, 12.175], [10.142, 4.735, 8.019], [2.964, 9.984, 8.318], [7.553, 8.724, 10.957], [5.268, 9.451, 9.816], [7.273, 0.084, 12.793], [0.076, 7.246, 5.226], [5.874, 1.207, 15.726], [6.92, 10.474, 6.238], [8.645, 8.544, 13.521], [5.449, 0.636, 6.572], [6.545, 5.991, 6.511], [4.03, 4.61, 11.44], [3.738, 6.014, 6.234], [5.057, 3.62, 7.986], [6.664, 3.9, 10.021], [7.717, 6.801, 5.755], [5.443, 2.107, 5.892], [2.614, 6.814, 5.401], [1.752, 9.341, 5.867], [2.15, 7.124, 10.076], [5.653, 4.68, 9.049], [9.348, 0.839, 7.21], [1.266, 7.563, 7.594], [6.042, 8.238, 13.121], [9.539, 5.99, 7.199], [3.376, 6.123, 7.819], [2.922, 5.6, 12.102], [9.605, 4.933, 10.988], [9.103, 8.836, 6.34], [5.51, 8.329, 14.662], [0.154, 1.806, 9.33], [10.342, 3.314, 7.239], [9.383, 1.115, 11.564], [6.886, 4.08, 11.619], [9.23, 7.217, 6.155], [3.079, 1.613, 11.734], [7.395, 8.949, 12.569], [4.487, 5.259, 10.007], [9.266, 4.712, 9.4], [0.022, 2.071, 10.92], [4.172, 0.146, 9.197], [1.755, 6.57, 11.572], [8.179, 5.08, 11.771], [0.201, 6.066, 11.418], [8.748, 2.801, 14.779], [10.119, 3.606, 15.165], [7.96, 9.428, 8.435], [1.374, 1.507, 11.59], [7.197, 0.728, 10.239], [6.523, 4.466, 5.943], [3.907, 4.44, 5.806], [3.986, 0.092, 6.052], [6.916, 9.678, 9.756], [1.427, 7.761, 5.977], [8.323, 10.082, 7.008], [5.465, 4.555, 12.271], [3.242, 3.246, 11.25], [5.176, 6.732, 6.044], [1.083, 5.178, 8.63], [6.45, 5.825, 8.161], [5.37, 0.556, 8.191], [7.573, 1.449, 19.6], [2.663, 9.838, 16.352], [7.523, 4.2, 21.952], [0.968, 3.109, 14.439], [4.155, 1.614, 19.572], [0.828, 8.464, 18.557], [7.524, 7.98, 23.331], [0.528, 6.734, 21.75], [4.024, 4.205, 21.962], [5.774, 5.316, 22.235], [4.022, 7.983, 23.337], [2.276, 6.003, 19.965], [5.774, 0.072, 22.244], [0.524, 4.204, 21.961], [9.273, 1.435, 23.724], [0.08, 5.798, 17.846], [2.272, 1.439, 23.731], [4.023, 2.735, 23.355], [5.774, 1.437, 23.722], [0.425, 6.792, 19.567], [9.343, 9.467, 17.993], [0.853, 3.502, 19.128], [2.274, 9.132, 23.768], [2.273, 3.884, 23.774], [4.529, 0.281, 17.926], [1.558, 7.186, 15.766], [9.27, 3.88, 23.773], [0.526, 9.458, 21.952], [4.016, 1.486, 21.768], [6.068, 7.958, 19.103], [2.272, 6.689, 23.715], [7.697, 2.678, 17.744], [7.522, 1.482, 21.766], [0.259, 0.356, 18.043], [4.442, 7.104, 14.987], [7.664, 5.305, 18.206], [9.44, 7.968, 16.44], [7.523, 6.691, 19.652], [9.164, 2.7, 19.815], [4.012, 6.734, 21.751], [0.471, 1.578, 19.673], [0.525, 7.982, 23.336], [5.776, 9.128, 23.763], [2.274, 0.078, 22.249], [7.524, 9.454, 21.945], [5.932, 2.662, 19.615], [7.394, 10.333, 18.287], [4.022, 9.459, 21.952], [2.54, 8.51, 14.838], [0.523, 2.735, 23.356], [4.111, 6.755, 19.441], [9.275, 6.685, 23.703], [9.397, 4.101, 18.376], [9.274, 5.315, 22.235], [2.273, 5.322, 22.24], [2.236, 9.869, 18.259], [5.697, 0.198, 20.164], [5.777, 3.881, 23.774], [8.716, 10.373, 16.045], [2.286, 0.312, 20.198], [5.772, 6.688, 23.702], [0.525, 1.487, 21.769], [7.523, 2.733, 23.352], [3.955, 3.423, 18.57], [9.342, 5.495, 20.138], [9.272, 9.125, 23.761], [3.148, 1.989, 15.933], [7.703, 1.62, 15.994], [9.275, 0.072, 22.244], [4.474, 9.586, 14.818], [7.522, 6.728, 21.748], [5.886, 4.233, 18.108], [3.218, 4.514, 15.166], [2.731, 2.965, 14.461], [1.124, 9.806, 14.156], [5.731, 9.636, 18.719], [6.758, 8.399, 15.654], [4.394, 5.869, 17.661], [9.009, 7.965, 19.344], [9.938, 5.22, 15.208], [5.734, 5.513, 20.05], [4.482, 5.492, 15.832], [2.318, 1.622, 18.393], [9.292, 0.216, 20.112], [2.23, 3.406, 17.347], [1.838, 7.788, 12.667], [8.426, 8.794, 15.251], [5.807, 4.374, 16.193], [10.307, 3.177, 16.788], [1.056, 9.737, 12.181], [0.007, 6.533, 16.205], [4.251, 0.528, 16.014], [3.603, 8.584, 18.984]]}, "structure_after_r2SCAN": {"cell_angstrom": [10.5, 10.5, 29.0], "elements": "O O Si Si Si Si O Si O O O Si O O O O O O O O Si Si Si Si O O O O O O O Si O O O O O O Si O Si O O O Si Si Si Si O O Si Si Si O O O Si O O O O O O Si Si Si O O O O O O Hf O O O Hf O Hf O O Hf Hf O Hf O O O O Hf O Hf Hf O O O O O O O O O O O O O O O O Hf O O Hf Hf O Hf O O O O Hf Hf Hf O Hf Hf Hf Hf O O O O O O Hf O O O O Hf Hf O O Hf O Al O Al O O O O O Al O O Po O Al O O Po Al Al O", "tags": "010000111110011101010010010000100010011011011011111011111011000100110000112111222221222122211122112221212111111212222112121212211211222112112121111111111111111111111", "positions_angstrom": [[1.488, 1.186, 7.025], [3.818, 1.284, 10.208], [5.208, 3.607, 6.369], [2.001, 6.512, 8.59], [0.108, 1.765, 7.72], [2.524, 10.424, 6.799], [10.29, 3.478, 11.416], [7.756, 1.082, 11.71], [3.609, 1.651, 13.202], [2.961, 10.143, 11.803], [7.268, 2.538, 12.161], [10.142, 4.735, 8.019], [2.964, 9.984, 8.318], [7.563, 8.664, 10.899], [5.254, 9.442, 9.814], [7.328, -0.044, 12.797], [0.076, 7.246, 5.226], [5.95, 0.8, 15.612], [6.92, 10.474, 6.238], [8.708, 8.373, 13.434], [5.449, 0.636, 6.572], [6.545, 5.991, 6.511], [4.021, 4.54, 11.46], [3.738, 6.014, 6.234], [5.057, 3.62, 7.986], [6.668, 3.886, 10.015], [7.717, 6.801, 5.755], [5.443, 2.107, 5.892], [2.614, 6.814, 5.401], [1.752, 9.341, 5.867], [2.134, 7.106, 10.081], [5.653, 4.68, 9.049], [9.348, 0.839, 7.21], [1.266, 7.563, 7.594], [6.126, 8.014, 13.024], [9.539, 5.99, 7.199], [3.376, 6.123, 7.819], [2.936, 5.568, 12.101], [9.592, 4.865, 10.989], [9.103, 8.836, 6.34], [5.588, 7.945, 14.564], [0.173, 1.767, 9.331], [10.342, 3.314, 7.239], [9.393, 1.024, 11.55], [6.884, 4.006, 11.617], [9.23, 7.217, 6.155], [3.091, 1.513, 11.678], [7.445, 8.817, 12.518], [4.462, 5.185, 10.022], [9.264, 4.693, 9.399], [0.032, 1.996, 10.925], [4.172, 0.146, 9.197], [1.75, 6.49, 11.549], [8.174, 5.01, 11.788], [0.201, 5.986, 11.414], [8.873, 2.408, 14.605], [10.238, 3.205, 15.021], [7.96, 9.428, 8.435], [1.376, 1.422, 11.606], [7.177, 0.682, 10.26], [6.523, 4.466, 5.943], [3.907, 4.44, 5.806], [3.986, 0.092, 6.052], [6.904, 9.649, 9.74], [1.427, 7.761, 5.977], [8.323, 10.082, 7.008], [5.46, 4.466, 12.281], [3.173, 3.203, 11.366], [5.176, 6.732, 6.044], [1.083, 5.178, 8.63], [6.45, 5.825, 8.161], [5.37, 0.556, 8.191], [7.646, 0.899, 19.46], [2.754, 9.495, 16.265], [7.64, 3.661, 21.825], [1.082, 2.719, 14.288], [4.258, 1.15, 19.462], [1.012, 7.954, 18.478], [7.641, 7.442, 23.204], [0.646, 6.196, 21.622], [4.141, 3.667, 21.834], [5.891, 4.778, 22.108], [4.139, 7.445, 23.209], [2.422, 5.534, 19.81], [5.891, -0.466, 22.116], [0.641, 3.666, 21.834], [9.39, 0.896, 23.596], [0.199, 5.325, 17.695], [2.39, 0.901, 23.604], [4.14, 2.197, 23.228], [5.891, 0.898, 23.594], [0.556, 6.275, 19.434], [9.424, 9.006, 17.949], [0.927, 3.034, 19.013], [2.391, 8.594, 23.64], [2.39, 3.346, 23.647], [4.644, -0.108, 17.814], [1.6, 6.885, 15.614], [9.387, 3.342, 23.646], [0.643, 8.92, 21.824], [4.133, 0.948, 21.641], [6.211, 7.445, 19.097], [2.389, 6.151, 23.587], [7.789, 2.178, 17.586], [7.639, 0.944, 21.639], [0.384, -0.142, 17.94], [4.565, 6.69, 14.861], [7.777, 4.808, 18.069], [9.508, 7.544, 16.34], [7.667, 6.169, 19.54], [9.25, 2.152, 19.645], [4.129, 6.196, 21.623], [0.573, 1.093, 19.552], [0.642, 7.444, 23.208], [5.893, 8.589, 23.636], [2.391, -0.461, 22.121], [7.641, 8.916, 21.817], [6.052, 2.154, 19.468], [7.453, 9.749, 18.232], [4.139, 8.921, 21.824], [2.582, 8.228, 14.714], [0.64, 2.196, 23.228], [4.272, 6.284, 19.332], [9.392, 6.146, 23.576], [9.495, 3.595, 18.242], [9.391, 4.777, 22.108], [2.39, 4.784, 22.112], [2.35, 9.395, 18.168], [5.77, -0.306, 20.049], [5.894, 3.343, 23.646], [8.784, 9.99, 15.991], [2.405, -0.22, 20.075], [5.889, 6.149, 23.574], [0.642, 0.948, 21.641], [7.64, 2.194, 23.224], [4.054, 2.992, 18.487], [9.463, 4.96, 20.006], [9.389, 8.587, 23.634], [3.233, 1.619, 15.866], [7.787, 1.226, 15.797], [9.392, -0.467, 22.117], [4.538, 9.189, 14.736], [7.639, 6.19, 21.62], [6.004, 3.737, 17.979], [3.264, 4.143, 15.179], [2.833, 2.614, 14.407], [1.289, 9.722, 14.125], [5.701, 9.08, 18.632], [6.836, 7.994, 15.558], [4.526, 5.435, 17.552], [9.16, 7.433, 19.228], [10.056, 4.82, 15.07], [5.851, 4.985, 19.913], [4.596, 5.096, 15.736], [2.415, 1.182, 18.322], [9.406, -0.321, 19.969], [2.342, 2.985, 17.285], [1.809, 7.705, 12.637], [8.498, 8.427, 15.184], [5.892, 3.926, 16.063], [10.43, 2.748, 16.633], [1.09, 9.662, 12.173], [0.098, 6.129, 16.084], [4.328, 0.148, 15.932], [3.901, 8.172, 18.784]]}, "run_times": ["melt and quench of 2 cells with the learned potential PET-MAD, 64 runs (165 atoms): 3,810 to 7,407 s each on 4 vCPUs (AMD EPYC).", "r²SCAN relaxation, 127 runs (165 atoms): 298 to 1,766 s each on 16 vCPUs (AMD EPYC, Intel Xeon).", "HSE06 single point, 4 runs (165 atoms): 636 to 881 s each on 16 vCPUs (AMD EPYC, Intel Xeon)."]}